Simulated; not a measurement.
{"formula": "RbLiCeBr6", "space_group": "P-31c", "property": "band gap", "method": {"name": "HSE06, without phonons or spin–orbit coupling, but for the values that name the coupling", "program": "dft", "known_error": "In our three tests on gaps that end in an empty f level, HSE06 without spin–orbit coupling lay 0 to 1.1 eV above the measured optical gap."}, "notes": ["The change that spin–orbit coupling makes to the gap is from HSE06 made self-consistent with it.", "The remaining notes are on the crystal's structure and ground state.", "r²SCAN leaves the 4f electron of trivalent Ce at the Fermi level, which can make an insulator a metal. A partly filled 4f shell has several states in r²SCAN, and a calculation can end in one that is up to 0.1 eV per atom above the lowest."], "caution": "The crystal's structure or ground state is in some doubt; see the notes after the results.", "structure": {"cell": {"a": 7.118, "c": 14.715}, "sites": [["Rb", "2b", 0, 0, 0], ["Li", "2c", "1/3", "2/3", 0.25], ["Ce", "2d", "2/3", "1/3", 0.25], ["Br", "12i", 0.0051, 0.3741, 0.141]], "relaxed_in": "r²SCAN+rVV10", "starting_structure": "a calculated one from the Alexandria database"}, "values": {"band_gap_eV": 2.69, "gap_type": "direct", "valence_top_at": "Γ", "conduction_bottom_at": "Γ", "least_direct_gap_eV": 2.69, "band_gap_with_spin_orbit_eV": 2.44, "least_direct_gap_with_spin_orbit_eV": 2.44}, "ground_state": {"method": "r²SCAN+rVV10", "program": "dft", "energy_above_hull_meV_per_atom": 32, "band_gap_eV": 1.52, "magnetic_order": "none"}, "notes_on_the_results": {"notes": ["The remaining notes are on the crystal's structure and ground state.", "Its Ce comes out tetravalent, with no moment, which is doubtful in a compound without N, O, F or Cl: in our tests Ce was trivalent in all 30 such compounds that had a gap and a measured structure, though most of their formulas ask for that. So the real crystal, if it exists, may have moments on Ce, and then a narrower gap or none, whatever the method's usual error."]}, "run_times": {"this_property": ["HSE06 single point with band energies (18 atoms, 32 k-points, bands at 1 k-point): 61 s on 32 vCPUs (Intel Xeon).", "HSE06 single point with band energies (18 atoms, 12 k-points, bands at 3 k-points): 1.8 min on 16 vCPUs (Intel Xeon).", "r²SCAN+SOC single point with band energies (18 atoms, 12 k-points, with a search for the band edges over many further k-points): 23 s on 16 vCPUs (Intel Xeon).", "HSE06+SOC single point (18 atoms, 12 k-points): 5.7 min on 16 vCPUs (AMD EPYC).", "r²SCAN single point, 2 runs (18 atoms): 18 s (32 k-points) and 27 s (75 k-points) on 4 vCPUs (Intel Xeon).", "r²SCAN single point with band energies, 2 runs (18 atoms, 32 k-points): 5 s (bands at 28 k-points) and 6 s (bands at 22 k-points) on 16 vCPUs (AMD EPYC).", "Together these used 2.7 vCPU-hours."]}}